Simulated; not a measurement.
{"formula": "Y2O3", "space_group": "Ia-3", "property": "point defect", "of": {"defect": "As on O's site"}, "method": {"name": "r²SCAN supercell at one k-point, searched from several starting structures in PBEsol, corrected for its size, and set against HSE06's band edges, with the energies of the states that are stable or nearly so from a larger supercell of 160 atoms", "program": "VASP 6.6.1, with our DFT code for the band edges and the permittivity, and pydefect 0.10.1 for the correction", "known_error": "This sort of defect wasn't checked systematically, but donors' levels deeper than 0.1 eV were 0.4 eV from measured ones on average, and anion vacancies' 0.6 eV; formation energies were 0.5 eV off for Schottky and Frenkel pairs, nearly all in halides, and a like calculation of neutral oxygen vacancies was 0.8 eV off; those tests had no larger supercell."}, "notes": ["The remaining notes are on the crystal's structure and ground state.", "The gap in r²SCAN is typically 20 to 30% too narrow, by our tests."], "caution": "The crystal's structure or ground state is in some doubt; see the notes after the results.", "structure": {"cell": {"a": 10.61}, "sites": [["Y", "8a", 0, 0, 0], ["Y", "24d", 0.2826, 0, 0.25], ["O", "48e", 0.0983, 0.1408, 0.6299]], "relaxed_in": "r²SCAN", "starting_structure": "a measured one from the Crystallography Open Database"}, "values": {"host_band_gap_eV": 5.65, "stable_charges": [3, 1, -1], "further_charges_may_be_stable": true, "transition_levels": [{"charges": "+3/+1", "above_valence_band_eV": 2.02, "below_conduction_band_eV": 3.63}, {"charges": "+1/-1", "above_valence_band_eV": 3.41, "below_conduction_band_eV": 2.25}], "formation_energy_with_fermi_level_at_valence_band_top_eV": {"+3": -3.6, "+2": -1.41, "+1": 0.45, "0": 3.87, "-1": 7.26}, "formation_energy_with_fermi_level_in_mid_gap_eV": 3.27, "growth_for_these_energies": {"favours_the_defect": "most", "chemical_potentials_from_elements_at_0_K_eV": {"As": 0.0, "O": -4.03}, "in_equilibrium_with": ["elemental As", "solid YAs from the Materials Project"]}, "capture_of_a_carrier": {"charge_before": -1, "captures": "hole", "zero_phonon_line_eV": 3.39, "relaxation_energy_eV": 0.98, "mean_phonon_energy_meV": 51, "huang_rhys_factor": 19.2, "classical_barrier_to_nonradiative_capture_eV": 1.48, "emission_peak_if_radiative_eV": 2.41, "emission_width_at_300_K_eV": 0.61}}, "ground_state": {"method": "r²SCAN", "program": "our DFT code", "energy_above_hull_meV_per_atom": 0, "magnetic_order": "none"}, "notes_on_the_results": {"notes": ["Charges from +3 to −1 were calculated, in a supercell of 80 atoms whose images lie 10.6 Å apart. There, at one mean-value k-point, away from Γ, VASP relaxed 40 defect structures with PBEsol, and then, with r²SCAN, the best at each charge that the defect held. A relaxation stops, often at its first step in the second functional, once it is predicted to gain under 4 meV more in the first or 8 meV in the second, and that gain is counted. One that runs out of steps may have up to 50 meV left. The size correction (after Kumagai and Oba) uses a static permittivity of 12.8.", "Aligned by the mean electrostatic potential, HSE06's valence-band top lies 0.74 eV below r²SCAN's, and its conduction-band bottom 0.24 eV above r²SCAN's, whose gap is 4.67 eV with the supercell's settings. Unless it is said below, a deep level stays put while those edges move, so its depth changes by that edge's shift.", "With r²SCAN, VASP also relaxed the states that are stable or nearly so in a larger supercell, of 160 atoms whose images lie 15.0 Å apart, and corrected them likewise. That changed their energies by +0.10 eV at +3, +0.04 eV at +2, −0.03 eV at +1, −0.06 eV at 0 and −0.06 eV at −1. The results include those changes, while the structures, the relaxation that follows a capture and any other state's energy are the first cell's. Counting from the valence-band top, the first cell alone gave (+3/+1) at 2.09 eV; (+1/−1) at 3.42 eV.", "The level (+3/+1) takes more than one electron at once (negative U), and there the charge +2 lies 0.16 eV higher. The level (+1/−1) takes more than one electron at once, but there the charge 0 lies 0.02 eV higher, so near that a negative U isn't shown.", "At a charge of −1, it has 4 Y at 2.54 to 2.90 Å and 2 O at 2.80 to 3.08 Å, where O had 4 Y at 2.25 to 2.33 Å and 1 O at 2.93 Å, and lies 0.7 Å off the site. At a charge of +1, it has 1 O at 1.92 Å, where O had 4 Y at 2.25 to 2.33 Å (of which 4 Y are now 2.63 to 3.73 Å away), and lies 1.4 Å off the site. At a charge of +3, it has 2 O at 1.85 Å, where O had 4 Y at 2.25 to 2.33 Å (of which 4 Y are now 2.82 to 4.64 Å away), and lies 2.2 Å off the site.", "At a charge of −1 the defect can capture a hole from the valence-band top, which frees 3.39 eV. The atoms then move, by 3.6 amu^½ Å in mass-weighted distance, and give 0.98 eV to phonons, so the emission peaks at 2.41 eV. Of that relaxation, 0.33 eV is the correction for the cell's size, mostly for the ions' polarisation beyond it. The motion and its forces are only those within the cell. By the forces that set off that motion, the phonons' mean energy is 51 meV, and so the Huang–Rhys factor is 19. That makes the band 0.53 eV wide at half its height in the cold, and 0.61 eV at 300 K. The two states' parabolas cross 1.5 eV up, which is the classical barrier to capture without light. Any error in HSE06's gap passes into these energies. This capture is at the level (0/−1), 3.39 eV above the valence-band top and 2.26 eV below the conduction-band bottom. That isn't among the levels above, since the state at a charge of 0 misses being stable by 0.02 eV where it comes nearest. In that state, with one unpaired electron and 62% of the atoms' spin on one As and one O, it has 1 O at 2.38 Å and 3 Y at 2.57 to 2.68 Å, where O had 4 Y at 2.25 to 2.33 Å (of which 1 Y is now 3.25 Å away), and lies 1.0 Å off the site. Stiff modes rule the phonons' mean energy, so the Huang–Rhys factor is a lower bound. The hole is taken from its band's edge, though by this method it first traps itself in this crystal, by 0.51 eV, which would lower the zero-phonon line by as much. In our tests in GaN, this method's emission peaks were 0.15 to 0.9 eV too low.", "O₂ is taken as no richer than at 1000 K and 1 bar, and all else is at 0 K. With the Fermi level less than 1.20 eV above the valence-band top its energy is below zero, so it would form until it had pushed the Fermi level back.", "The size correction reaches 1.5 eV in the first supercell, so the energy at a charge of +3 is less sure. No charge more positive than +3 was calculated, though it may reach one, so a level may be missing, and the formation energy too high. At a charge of +3 it has moved so far that it is really an interstitial beside a vacancy. Only the nearest neighbours are listed, so longer bonds may be left out. HSE06 often makes so wide a gap too narrow, by a few tenths of an eV or, in the widest, by over 2 eV, so levels may lie further from one edge or both than is given, and one just inside the true gap may be missed. The edges' error also passes into the formation energies of charged states, and of those with a shallow or localised carrier.", "The functionals r²SCAN, HSE06 and DD-RSH-CAM agree that this defect can turn positive (a donor level) or negative (an acceptor level), and that it is stable at a charge of +3, +1 and −1. A level counts here however deep it is, and needn't dope the crystal. Further charges may be stable in each. Of the levels that can be compared, (+3/+1) differs most: r²SCAN, HSE06 and DD-RSH-CAM put it 36%, 37% and 45% of the way up their gaps, and differ by 9% of the gap. These results aren't independent: each hybrid starts from r²SCAN's structures and spins and tries no other charge, and r²SCAN takes HSE06's band edges.", "The remaining notes are on the crystal's structure and ground state.", "Only estimates put some other structures of this formula higher, so one may still be lower. They rest partly on a stored DFT result in ABINIT's r²SCAN, shifted by a fit to the scale of our DFT code's r²SCAN, and partly on structures that a learned potential relaxed, and DFT didn't."]}, "run_times": {"this_property": ["Our DFT code, r²SCAN single point (40 atoms, 3×3×3 k-mesh): 11 s on 4 vCPUs (Intel Xeon 6975P-C).", "Our DFT code, HSE06 single point with band energies (40 atoms, 2×2×2 k-mesh, bands at 2 k-points): 1.7 min on 16 vCPUs (AMD EPYC).", "Our DFT code, r²SCAN single point with band energies (40 atoms, 32 k-points, bands at 4 k-points): 79 s on 4 vCPUs (AMD EPYC 7R43).", "Our DFT code, r²SCAN DFPT Γ-point phonons, permittivity and Born charges with their ground state (40 atoms, 3×3×3 k-mesh, further k-points of its own for the field's response): 6 s on one H100 GPU.", "pydefect, finite-size charge corrections, 46 runs: 2 to 3 s each on 4 vCPUs, summing to 94 s.", "Its runs, timed or not, include those on the perfect crystal, and any on an element, but not those behind its hull of competing phases."]}}